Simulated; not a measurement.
{"material": "amorphous SiO₂/largely crystalline HfO₂ with an oxide layer of 50% Mg and 50% Sm", "family": "dipole layers between amorphous silica and largely crystalline hafnia", "design": {"dopant": "Mg", "codopant": "Sm", "share": 50}, "added_cations_1e14_per_cm2": {"Mg": 3.63, "Sm": 3.63}, "method": "Learned potentials made this structure. NEP89 quenched the two films, and PET-MAD relaxed them, and then, with every mass set to 25 u, melted the middle of the stack at 5000 K, held it at 3200 K for 4.5 ps, cooled it to 1400 K in 9 ps and then to 100 K, and relaxed it. r²SCAN in our DFT code at 500 eV (PAW, Γ point, dipole correction) then relaxed it for up to 12 steps, towards 0.12 eV/Å. Atoms tagged 0 stayed where the potentials put them, and those tagged 2 moved as one body. The undoped stacks' and crystalline oxides' values were calculated beforehand in our DFT code, with the same PAW files. A threshold shift is the vacuum step of a blank, which is the same stack with a layer of HfO₂, less this stack's. The learned potential is poor for open 4f shells, so it melted Y in place of Sm, and only the DFT relaxation tells the two apart. There Sm is trivalent, with its 4f electrons held in the core, so their levels are left out of the gap.", "check_against_measurements": "This method missed its check: for six elements, differences between mean shifts were 0.32 V off, where 0.25 was allowed and predicting no change gives 0.44. That supports a large change's direction, and not its size. The other quantities are unchecked. No measured shift was compared for Sm.", "limits": "There is no silicon channel, gate metal or fixed charge, and the layer was put at the interface by hand. The potentials have no explicit long-range electrostatics. PET-MAD's energies favour large dipoles more than r²SCAN's do, so it probably exaggerates differences between layers. The slab's free faces can set its gap. The melt's height is fixed by an assumed volume for each oxide, which the added thickness mostly repeats.", "note": "This is one small glass. Its step scatters from glass to glass by 0.6 to 1.2 V, depending on the layer, so only the mean of many is a prediction. A state's shares are as our DFT code divides it among the atoms, and another division would give other shares.", "caution": "Some of these results are doubtful; see the notes after them.", "zero_of_the_shifts": "The blank only adds HfO₂ to HfO₂, which should shift nothing, yet its vacuum step lies 0.26 ± 0.05 V from that of the stack with no layer, for an unknown cause. So the zero of these shifts is unsure by about that much, and those from the blank were mostly more negative than the measured ones.", "threshold_shift_of_all_cells_V": {"mean": -0.436, "standard_error": 0.072, "cells": 128, "mean_from_the_stack_with_no_layer": -0.172}, "r2SCAN": {"vacuum_step_hafnia_less_silica_eV": -0.378, "slab_gap_eV": 4.036, "highest_filled_state_shares": {"O": 0.95, "Si": 0.0, "Hf": 0.05, "Sm": 0.0, "Mg": 0.0}, "lowest_empty_state_shares": {"O": 0.58, "Si": 0.12, "Hf": 0.07, "Sm": 0.19, "Mg": 0.04}, "threshold_shift_V": -1.142, "largest_force_left_eV_per_angstrom": 0.094, "dopants": {"Mg": {"effective_coordination_number": 4.27, "oxygen_bond_angstrom": 2.059, "share_of_its_oxygens_on_Si": 0.35, "share_of_its_oxygens_on_Hf": 0.76}, "Sm": {"effective_coordination_number": 5.77, "oxygen_bond_angstrom": 2.354, "share_of_its_oxygens_on_Si": 0.22, "share_of_its_oxygens_on_Hf": 0.78}}, "Si_O_Si_bridges": 45, "oxygens_on_one_Si": 6, "O_O_bonds": 0}, "structure_from_the_learned_potentials": {"cell_angstrom": [10.5, 10.5, 29.0], "elements": "O Si O Si O O O Si O O Si Si O O Si Si O Si O Si O O O O O O Si O O Si Si O Si O O O O O O O O O Si O Si Si Si Si O O O O O O O O Si Si O O O O Si Si O O Si O O O O Si O O Hf O Hf O O O O O O O Hf Hf O Hf O O O O O O O O O O O Hf O Hf O O O Hf Hf O Hf O Hf O O O O Hf O O O O O Hf Hf Hf O Hf O Hf O O O O O Hf Hf O Hf Hf Hf O Hf O Hf O O O O Sm O O O Mg O Sm O Mg Mg Sm O Sm Mg O", "tags": "100110101110011100010110001110011100100000011001011110001000101100111110121121111111111222122111222222212111222122212121222111112221211222211122111111111111111111", "positions_angstrom": [[1.433, 9.552, 15.622], [8.084, 5.656, 6.705], [2.458, 1.23, 7.901], [1.248, 0.473, 14.89], [4.022, 6.09, 10.054], [4.621, 7.228, 5.61], [2.436, 3.249, 9.92], [8.967, 0.831, 7.289], [4.267, 7.315, 12.322], [5.985, 7.964, 10.522], [2.379, 2.273, 11.203], [7.81, 8.662, 6.906], [7.625, 8.585, 8.54], [8.609, 6.584, 10.852], [3.185, 6.478, 11.418], [6.611, 9.165, 9.638], [8.011, 5.58, 8.333], [2.859, 3.557, 5.872], [8.404, 7.239, 6.378], [8.476, 6.293, 12.455], [5.014, 1.647, 7.348], [9.574, 6.995, 13.368], [9.294, 2.124, 11.969], [6.356, 9.006, 6.274], [0.539, 3.223, 8.07], [4.599, 8.04, 8.073], [5.683, 2.279, 11.406], [9.089, 4.144, 10.178], [6.879, 6.559, 12.72], [5.016, 5.669, 6.024], [3.93, 6.607, 8.5], [7.385, 10.069, 10.745], [1.25, 7.394, 9.336], [1.695, 2.821, 12.534], [9.648, 1.973, 6.341], [4.716, 5.544, 7.602], [1.641, 0.949, 10.431], [10.43, 6.488, 9.057], [6.643, 5.344, 5.94], [5.637, 10.237, 8.863], [2.336, 6.854, 8.257], [2.965, 3.714, 7.484], [6.07, 1.26, 8.495], [6.872, 3.394, 11.691], [5.822, 7.668, 12.122], [10.417, 3.417, 6.551], [4.815, 8.59, 6.544], [9.758, 0.59, 12.404], [9.85, 0.458, 8.584], [10.084, 10.211, 11.088], [6.095, 1.07, 12.391], [4.051, 2.405, 11.78], [1.866, 7.272, 10.842], [3.967, 4.629, 5.277], [7.546, 1.38, 7.848], [0.984, 8.976, 9.149], [7.038, 10.268, 12.323], [3.644, 0.997, 6.759], [3.87, 9.921, 6.329], [9.304, 4.615, 6.32], [2.57, 5.407, 12.432], [1.226, 3.705, 5.568], [9.069, 5.698, 9.568], [8.514, 3.499, 11.576], [8.76, 9.914, 6.502], [3.258, 1.998, 5.512], [0.439, 10.422, 9.732], [4.808, 9.829, 16.544], [5.814, 2.14, 9.81], [7.879, 4.545, 15.516], [2.723, 1.229, 14.821], [2.073, 2.758, 8.436], [8.321, 2.428, 20.128], [3.131, 9.1, 21.901], [4.25, 1.131, 16.233], [8.381, 7.8, 19.91], [1.378, 7.986, 22.187], [1.358, 7.836, 20.028], [8.196, 7.081, 16.232], [0.112, 3.546, 17.684], [0.723, 6.279, 15.442], [5.039, 2.603, 15.085], [4.844, 2.515, 19.952], [8.949, 4.674, 12.664], [3.242, 1.165, 19.647], [2.888, 6.347, 19.577], [5.151, 0.029, 19.438], [10.129, 0.073, 23.289], [8.378, 4.17, 23.716], [4.877, 4.17, 23.723], [2.956, 7.475, 17.741], [8.38, 1.364, 23.664], [1.381, 9.424, 23.713], [3.121, 2.095, 17.675], [6.287, 7.652, 17.896], [1.547, 2.317, 20.036], [10.128, 9.1, 21.9], [8.378, 9.422, 23.715], [4.878, 6.613, 23.666], [3.13, 5.32, 23.292], [10.126, 1.323, 21.705], [3.131, 0.069, 23.292], [1.376, 6.614, 23.658], [10.181, 7.392, 17.914], [1.375, 1.366, 23.662], [8.226, 8.356, 17.864], [10.178, 2.39, 19.233], [9.405, 9.366, 16.436], [6.629, 0.071, 23.292], [3.131, 3.85, 21.901], [8.377, 2.735, 22.19], [4.665, 7.731, 20.026], [6.625, 3.851, 21.902], [3.13, 1.323, 21.71], [4.879, 9.421, 23.719], [9.08, 0.834, 16.665], [6.623, 6.574, 21.71], [5.667, 2.008, 17.562], [6.626, 9.102, 21.9], [2.806, 10.007, 18.698], [10.128, 6.572, 21.705], [8.377, 7.986, 22.189], [6.627, 5.319, 23.294], [2.786, 6.013, 16.108], [8.67, 5.336, 18.935], [10.186, 6.449, 19.704], [7.831, 1.456, 15.278], [4.609, 8.893, 18.337], [1.382, 4.172, 23.715], [3.13, 6.574, 21.708], [4.882, 1.364, 23.668], [8.152, 2.344, 17.703], [8.38, 6.611, 23.659], [6.885, 2.971, 16.067], [4.527, 3.768, 18.296], [10.13, 3.848, 21.9], [4.879, 7.983, 22.19], [1.38, 2.734, 22.188], [10.13, 5.32, 23.288], [1.243, 5.248, 19.735], [6.787, 1.33, 19.224], [2.222, 4.153, 15.078], [4.878, 2.733, 22.192], [6.627, 1.325, 21.708], [2.924, 4.816, 17.677], [8.451, 10.402, 13.085], [0.481, 0.413, 13.444], [9.422, 5.243, 16.851], [4.576, 5.14, 19.72], [0.363, 1.521, 15.793], [7.684, 10.318, 18.218], [3.322, 2.96, 13.852], [6.199, 9.031, 12.919], [0.817, 4.98, 13.512], [4.542, 6.219, 15.473], [1.61, 2.993, 16.619], [6.398, 6.197, 16.109], [6.573, 6.117, 19.532], [6.09, 4.662, 17.506], [1.069, 9.127, 17.802], [9.813, 7.811, 15.159], [10.417, 0.644, 18.381]]}, "structure_after_r2SCAN": {"cell_angstrom": [10.5, 10.5, 29.0], "elements": "O Si O Si O O O Si O O Si Si O O Si Si O Si O Si O O O O O O Si O O Si Si O Si O O O O O O O O O Si O Si Si Si Si O O O O O O O O Si Si O O O O Si Si O O Si O O O O Si O O Hf O Hf O O O O O O O Hf Hf O Hf O O O O O O O O O O O Hf O Hf O O O Hf Hf O Hf O Hf O O O O Hf O O O O O Hf Hf Hf O Hf O Hf O O O O O Hf Hf O Hf Hf Hf O Hf O Hf O O O O Sm O O O Mg O Sm O Mg Mg Sm O Sm Mg O", "tags": "100110101110011100010110001110011100100000011001011110001000101100111110121121111111111222122111222222212111222122212121222111112221211222211122111111111111111111", "positions_angstrom": [[1.035, 9.397, 15.421], [8.084, 5.656, 6.705], [2.458, 1.23, 7.901], [0.979, 0.376, 14.791], [4.02, 6.079, 10.038], [4.621, 7.228, 5.61], [2.402, 3.237, 9.918], [8.967, 0.831, 7.289], [4.161, 7.376, 12.273], [5.936, 7.972, 10.494], [2.316, 2.236, 11.18], [7.81, 8.662, 6.906], [7.625, 8.585, 8.54], [8.536, 6.577, 10.821], [3.162, 6.433, 11.394], [6.598, 9.162, 9.635], [8.011, 5.58, 8.333], [2.859, 3.557, 5.872], [8.404, 7.239, 6.378], [8.321, 6.283, 12.414], [5.014, 1.647, 7.348], [9.39, 7.031, 13.304], [9.161, 2.106, 11.886], [6.356, 9.006, 6.274], [0.539, 3.223, 8.07], [4.599, 8.04, 8.073], [5.593, 2.263, 11.392], [9.06, 4.148, 10.174], [6.725, 6.517, 12.643], [5.016, 5.669, 6.024], [3.93, 6.607, 8.5], [7.337, 10.066, 10.757], [1.244, 7.394, 9.333], [1.573, 2.797, 12.465], [9.648, 1.973, 6.341], [4.716, 5.544, 7.602], [1.604, 0.913, 10.402], [10.43, 6.488, 9.057], [6.643, 5.344, 5.94], [5.637, 10.237, 8.863], [2.336, 6.854, 8.257], [2.965, 3.714, 7.484], [6.07, 1.26, 8.495], [6.762, 3.402, 11.66], [5.721, 7.68, 12.087], [10.417, 3.417, 6.551], [4.815, 8.59, 6.544], [9.64, 0.577, 12.313], [9.85, 0.458, 8.584], [9.984, 10.182, 11.018], [6.018, 1.061, 12.371], [3.959, 2.327, 11.736], [1.817, 7.206, 10.844], [3.967, 4.629, 5.277], [7.546, 1.38, 7.848], [0.984, 8.976, 9.149], [6.957, 10.262, 12.328], [3.644, 0.997, 6.759], [3.87, 9.921, 6.329], [9.304, 4.615, 6.32], [2.632, 5.293, 12.363], [1.226, 3.705, 5.568], [9.058, 5.704, 9.565], [8.398, 3.495, 11.538], [8.76, 9.914, 6.502], [3.258, 1.998, 5.512], [0.413, 10.406, 9.724], [4.423, 9.733, 16.441], [5.77, 2.131, 9.798], [7.397, 4.59, 15.343], [2.439, 1.144, 14.799], [2.073, 2.758, 8.436], [7.893, 2.37, 20.014], [2.69, 9.018, 21.786], [3.97, 1.057, 16.164], [7.976, 7.713, 19.754], [0.938, 7.904, 22.072], [0.935, 7.762, 19.904], [7.821, 7.13, 16.043], [-0.216, 3.46, 17.47], [0.494, 6.309, 15.333], [4.727, 2.546, 14.992], [4.437, 2.443, 19.848], [8.792, 4.67, 12.634], [2.826, 1.126, 19.547], [2.481, 6.263, 19.475], [4.767, -0.03, 19.324], [9.688, -0.009, 23.174], [7.937, 4.088, 23.6], [4.436, 4.088, 23.608], [2.593, 7.417, 17.653], [7.94, 1.282, 23.549], [0.94, 9.342, 23.598], [2.778, 2.019, 17.565], [5.896, 7.619, 17.759], [1.122, 2.275, 19.913], [9.687, 9.018, 21.785], [7.937, 9.34, 23.6], [4.437, 6.531, 23.551], [2.689, 5.238, 23.176], [9.685, 1.241, 21.59], [2.69, -0.013, 23.177], [0.935, 6.532, 23.543], [9.743, 7.318, 17.767], [0.934, 1.284, 23.547], [7.811, 8.342, 17.695], [9.756, 2.471, 19.093], [9.044, 9.382, 16.341], [6.188, -0.011, 23.177], [2.69, 3.768, 21.786], [7.936, 2.653, 22.074], [4.239, 7.648, 19.913], [6.184, 3.769, 21.787], [2.69, 1.241, 21.594], [4.438, 9.339, 23.604], [8.723, 0.845, 16.568], [6.182, 6.492, 21.595], [5.327, 1.966, 17.469], [6.185, 9.02, 21.784], [2.436, 9.948, 18.642], [9.688, 6.49, 21.59], [7.936, 7.904, 22.074], [6.186, 5.237, 23.178], [2.467, 6.007, 16.048], [8.374, 5.166, 18.815], [9.775, 6.404, 19.583], [7.499, 1.474, 15.154], [4.218, 8.828, 18.257], [0.941, 4.09, 23.6], [2.689, 6.491, 21.593], [4.441, 1.282, 23.553], [7.812, 2.386, 17.574], [7.939, 6.529, 23.544], [6.535, 2.969, 15.971], [4.136, 3.706, 18.195], [9.689, 3.766, 21.785], [4.438, 7.901, 22.075], [0.94, 2.652, 22.073], [9.689, 5.238, 23.173], [0.818, 5.179, 19.578], [6.386, 1.265, 19.137], [1.935, 4.105, 14.994], [4.437, 2.651, 22.077], [6.186, 1.243, 21.593], [2.554, 4.746, 17.567], [8.379, 10.388, 13.07], [0.402, 0.419, 13.277], [9.107, 5.222, 16.645], [4.134, 5.038, 19.637], [0.05, 1.39, 15.676], [7.296, 10.31, 18.071], [3.099, 2.929, 13.837], [6.119, 9.02, 12.909], [0.693, 5.019, 13.35], [4.188, 6.213, 15.339], [1.308, 2.91, 16.49], [6.046, 6.171, 15.93], [6.213, 6.001, 19.392], [5.693, 4.614, 17.402], [0.643, 9.117, 17.722], [9.605, 7.907, 15.055], [9.996, 0.693, 18.295]]}, "notes_on_the_results": {"known_limit": "Where our DFT code holds a lanthanide's 4f shell in the core, it uses pslibrary's PAW files with an added f projector. That projector was set by agreement with VASP, so a repeat in VASP isn't wholly independent. "}, "run_times": ["melt and quench of 2 cells with the learned potential PET-MAD, 64 runs (162 atoms): 2,073 to 5,385 s each on 4 vCPUs (AMD EPYC, Intel Xeon).", "r²SCAN relaxation in our DFT code, 128 runs (162 atoms): 126 to 837 s each on 16 vCPUs (AMD EPYC, Intel Xeon).", "HSE06 single point in our DFT code, 4 runs (162 atoms): 454 to 574 s each on 16 vCPUs (AMD EPYC)."]}